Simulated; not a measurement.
{"formula": "Sc4TiN5", "space_group": "I4/mmm", "property": "Bader charges", "method": {"name": "r²SCAN, with Bader's analysis of the density", "program": "our DFT code", "known_error": "In our tests on over 100 crystals, our DFT code's and VASP's mean charges of an element differed by 0.01 e in the median, and by about 0.3 e at most, in perchlorates, where our DFT code's match a calculation with all the electrons."}, "notes": ["Sites are numbered by element in the order of the structure's list, and are given only where an element's atoms differ by 0.05 e or more.", "A Bader charge is not an oxidation state: in a salt it's usually smaller, and in an alloy it also counts how the atoms share the space.", "Our own script averages the atoms' charges, and gives any maximum of the density on a bond between two like atoms of a non-metal or metalloid to those atoms.", "Electrons between the atoms, as in an electride, count as an atom's unless the density has a maximum there."], "structure": {"cell": {"a": 3.143, "c": 22.159}, "sites": [["Sc", "4e", 0, 0, 0.1994], ["Sc", "4e", 0, 0, 0.4021], ["Ti", "2a", 0, 0, 0], ["N", "2b", 0, 0, 0.5], ["N", "4e", 0, 0, 0.0952], ["N", "4e", 0, 0, 0.3009]], "relaxed_in": "r²SCAN", "starting_structure": "a calculated one from the Alexandria database"}, "values": {"mean_charges_e": {"Sc": 1.85, "Ti": 1.92, "N": -1.87}, "charges_of_unlike_sites_e": {"N1": -1.82, "N2": -1.86, "N3": -1.89}, "mean_basin_volumes_Å3": {"Sc": 8.5, "Ti": 8.2, "N": 13.4}}, "ground_state": {"method": "r²SCAN", "program": "our DFT code", "energy_above_hull_meV_per_atom": 15, "magnetic_order": "none"}, "run_times": {"this_property": ["Our DFT code, r²SCAN single point with Bader charges (10 atoms, 1,024 k-points): 21 s on 4 vCPUs (AMD EPYC)."]}}